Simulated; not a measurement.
{"formula": "C3H9AlCl2OSi", "space_group": "P2_1/c", "property": "effective masses", "method": {"name": "r²SCAN+rVV10 without spin–orbit coupling or phonons, as the bare bands' conductivity masses, averaged over each edge's carriers at 300 K", "program": "The DFT code and BoltzTraP2 26.3.1"}, "notes": ["A carrier's mass is the harmonic mean over directions.", "The distance to the next band is the least at one k-point, among the states within 0.1 eV of the edge.", "Values are capped at 50 mₑ. A heavier mass is only rough, and the interpolation's noise can make it far too light.", "The remaining notes are on the crystal's structure and ground state.", "In a crystal of molecules, the gap in r²SCAN+rVV10 was typically 35 to 45% narrower than by G₀W₀ in our tests."], "caution": "Some of these results are doubtful; see the notes after them.", "values": {"electron_mass_mₑ": 0.56, "electron_masses_by_direction_mₑ": {"along b": 0.55, "at 23° from [10−1]": 0.56, "at 18° from [101]": 0.59}, "electron_density_of_states_mass_mₑ": 0.55, "effective_density_of_conduction_states_at_300_K_per_cm3": 1e+19, "conduction_bottom_at": "Γ", "distance_to_the_next_conduction_band_eV": 0.52, "hole_mass_mₑ": 8.6, "hole_masses_by_direction_mₑ": {"along a": 3.2, "along b": 38, "normal to the ab plane": "over 50"}, "hole_density_of_states_mass_mₑ": 8.2, "effective_density_of_valence_states_at_300_K_per_cm3": 5.9e+20, "valence_top_at": "Γ", "distance_to_the_next_valence_band_eV": 0.0}, "structure": {"cell": {"a": 6.713, "b": 9.236, "c": 14.397, "beta": 105.31}, "sites": [["Al", "4e", 0.0321, 0.0617, 0.4216], ["H", "4e", 0.0404, 0.0274, 0.1494], ["H", "4e", 0.0998, 0.6051, 0.4609], ["H", "4e", 0.1284, 0.6742, 0.3502], ["H", "4e", 0.1895, 0.1178, 0.7672], ["H", "4e", 0.3072, 0.1361, -0.0137], ["H", "4e", 0.3909, 0.2456, 0.7901], ["H", "4e", 0.4216, 0.0791, 0.735], ["H", "4e", 0.4602, 0.0794, 0.0993], ["H", "4e", 0.5069, 0.2497, 0.053], ["Si", "4e", 0.1989, 0.2447, 0.6182], ["C", "4e", 0.0181, 0.6293, 0.3862], ["C", "4e", 0.3113, 0.1644, 0.7387], ["C", "4e", 0.3861, 0.1739, 0.0588], ["O", "4e", 0.0967, 0.0973, 0.5492], ["Cl", "4e", 0.1633, 0.7231, 0.1563], ["Cl", "4e", 0.2848, 0.0032, 0.3689]], "relaxed_in": "r²SCAN+rVV10", "starting_structure": "a measured one from the Crystallography Open Database"}, "ground_state": {"method": "r²SCAN+rVV10", "program": "dft", "energy_above_hull_meV_per_atom": 16, "magnetic_order": "none"}, "notes_on_the_results": {"notes": ["Holes, whose edge lies at Γ: 3.25 mₑ along a, 37.7 along b and 64 normal to the ab plane, with a harmonic mean of 8.58. Their density-of-states mass, with all bands and valleys, is 8.18 mₑ. At the edge's own wavevector, the next band lies 0.04 eV lower. Among the states within 0.1 eV of the edge, that vertical distance falls to zero.", "The remaining notes are on the crystal's structure and ground state.", "Its volume ends 6% smaller than in the measured structure from which it began. The calculation leaves out thermal and zero-point expansion."], "on_the_method": {"known_error": "We have no test on crystals of molecules or on bands as narrow as its holes', whose masses depend strongly on the functional, and whose real carriers often hop as small polarons."}}, "run_times": {"this_property": ["r²SCAN+rVV10 single point with band energies, 6 runs (68 atoms, 12 k-points): from 15 s (bands at 25 k-points) to 88 s (bands at 320 k-points) on 16 vCPUs (AMD EPYC), summing to 4.5 min.", "BoltzTraP2, band interpolation and Boltzmann transport (68 atoms, 12 bands, 262 irreducible k-points): 13 s on 4 vCPUs (AMD EPYC).", "Together these used 74 vCPU-minutes."]}}